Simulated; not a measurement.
{"formula": "Y2Au3Zn9", "space_group": "Cmcm", "property": "orbital make-up of the electronic states", "method": {"name": "r²SCAN, with Löwdin's projections of the states", "program": "our DFT code", "known_error": "In our tests on 61 crystals, our DFT code and VASP agreed within 0.05 eV on a centre and 1 point on a share nine times in ten, but another choice of orbitals often changes a share by 10 to 60% of itself, and typically moves a centre by 0.1 eV, or by 0.3 for an early metal's d and 0.7 for a metal's p."}, "notes": ["Our DFT code projects the states on free atoms' orbitals, made orthogonal by Löwdin's method, and our own script averages over energy, so counts and shares are approximate.", "A shell's centre is the mean energy of the middle 80% of its filled states, over all its element's atoms, and its marks are the means around their 10% and 90% points. Its count includes its share of the bonds, so a formally empty shell has one too.", "In our tests against measurement (in arXiv:1505.05245 and arXiv:2007.11150), r²SCAN put the d states of Zn and Cd 1.6 to 3.2 eV too high.", "Energies are from the Fermi level, and states are counted down to −12 eV, or −17 for Y 4d and Zn 3d. A shell may have gaps between its marks, so its centre is a mean and needn't be a level. Weight in a distant band can pull a mark far out, and the centre too.", "Densities of states are of both spins, and are converged to about 5%, except beside narrow peaks and in dips. Those at the Fermi level are averaged over about 0.1 eV, so beside a steep edge they take in its tail.", "The d shell of Y is wide enough to take in part of the neighbours' states, so its weight in the filled states and at the Fermi level can be too high.", "These states are calculated without spin–orbit coupling, which would split Au 5d."], "caution": "Some of these results are doubtful; see the notes after them.", "structure": {"cell": {"a": 12.986, "b": 7.886, "c": 9.241}, "sites": [["Y", "8g", 0.1565, 0.1559, 0.25], ["Au", "4a", 0, 0, 0], ["Au", "8e", 0.3126, 0, 0], ["Zn", "4c", 0, 0.8477, 0.25], ["Zn", "8f", 0, 0.3395, 0.0481], ["Zn", "8g", 0.0986, 0.5453, 0.25], ["Zn", "16h", 0.1613, 0.1856, 0.5939]], "relaxed_in": "r²SCAN", "starting_structure": "a calculated one from the Alexandria database"}, "values": {"filled_shells": {"Y 4d": {"electrons_per_atom": 2.7, "centre_eV": -2.27, "lower_mark_eV": -6.7, "upper_mark_eV": -0.2}, "Au 5d": {"electrons_per_atom": 9.7, "centre_eV": -5.24, "lower_mark_eV": -7.1, "upper_mark_eV": -4.1}, "Zn 3d": {"electrons_per_atom": 10.0, "centre_eV": -7.61, "lower_mark_eV": -8.2, "upper_mark_eV": -6.9}}, "states_at_the_fermi_level_per_eV_per_atom": 0.43, "mean_states_per_eV_per_atom_in_ranges_from_the_fermi_level": {"−1.5 to 0 eV": 0.38, "−0.3 to 0 eV": 0.38, "0 to 0.3 eV": 0.43, "0 to 1.5 eV": 0.24}, "shares_at_the_fermi_level_percent": {"Y 4d": 42, "Au 5d": 3, "Zn 3d": 2, "the rest": 53}, "states_at_the_fermi_level_per_eV_per_atom_of_its_element": {"Y 4d": 1.25, "Au 5d": 0.067, "Zn 3d": 0.01}}, "ground_state": {"method": "r²SCAN", "program": "our DFT code", "energy_above_hull_meV_per_atom": 19, "magnetic_order": "none"}, "notes_on_the_results": {"notes": ["Within 1.5 eV of the Fermi level the density of states, per eV and atom and averaged over about 0.1 eV, is highest (0.44) at −0.40 eV. Within 1.5 eV of the Fermi level it is lowest (0.081) at +1.25 eV.", "The rest of the states lies in shells that aren't named, such as most elements' outer s, or in no orbital, as between the atoms. At the Fermi level it is so large that the named shells are a poor description. Most metals' empty p shells aren't projected on, so their neighbours' counts and shares take in part of that weight."]}, "run_times": {"this_property": ["Our DFT code, r²SCAN single point with density of states (28 atoms, 144 k-points, 700-point k-mesh for the density of states): 2.9 min on 16 vCPUs (Intel Xeon)."]}}